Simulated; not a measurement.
{"formula": "Y2Rh3Au", "space_group": "R-3m", "property": "plasma frequency and Fermi velocity", "method": {"name": "r²SCAN", "program": "The DFT code and BoltzTraP2 26.3.1", "known_error": "In our tests on 28 metals, its plasma frequencies missed the measured ones by 13% in the median and were mostly too high, most of all in the magnets Fe and FeSn, at 1.7 and 2.6 times the measured."}, "notes": ["BoltzTraP2 interpolated the bands from 189 irreducible k-points. The sums over the Fermi surface are at 300 K, without spin–orbit coupling. The plasma frequency is Drude's, unscreened. All electrons are taken to have one mean free path λ, which isn't calculated. Correlations that make electrons heavier are left out."], "values": {"plasma_frequency_eV": 4.0, "rms_fermi_velocity_1e5_m_per_s": 3.92, "resistivity_times_mean_free_path_1e-16_ohm_m2": 12.9, "lowest_plasma_frequency_eV": 3.85, "highest_plasma_frequency_eV": 4.28, "resistivity_times_mean_free_path_along_best_axis_1e-16_ohm_m2": 11.5, "resistivity_times_mean_free_path_along_worst_axis_1e-16_ohm_m2": 13.8}, "structure": {"cell": {"a": 5.386, "c": 13.077}, "sites": [["Y", "6c", 0, 0, 0.376], ["Rh", "9d", 0.5, 0, 0.5], ["Au", "3a", 0, 0, 0]], "relaxed_in": "r²SCAN", "starting_structure": "a calculated one from the Alexandria database"}, "ground_state": {"method": "r²SCAN", "program": "dft", "energy_above_hull_meV_per_atom": 84, "magnetic_order": "none"}, "notes_on_the_results": {"notes": ["The plasma frequency is 3.85 eV in the ab plane and 4.28 along c, with a root mean square of 4.00. On their own k-mesh, these sums have 0.73 states per eV and atom at the Fermi level.", "The resistivity times λ is 13.8 × 10⁻¹⁶ Ω m² in the ab plane and 11.5 along c, with a harmonic mean of 12.9."]}, "run_times": {"this_property": ["r²SCAN single point with band energies, 2 runs (6 atoms, 432 k-points): 11 s (bands at 85 k-points) and 16 s (bands at 189 k-points) on 4 vCPUs (AMD EPYC).", "r²SCAN single point with band energies (6 atoms, 432 k-points, bands at 320 k-points): 9 s on 16 vCPUs (Intel Xeon).", "BoltzTraP2, band interpolation and Boltzmann transport, 2 runs (6 atoms, 6 bands): 5 s (189 irreducible k-points) and 6 s (85 irreducible k-points) on 4 vCPUs (AMD EPYC).", "Together these used 4.9 vCPU-minutes."]}}